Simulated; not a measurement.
{"formula": "Ti5ZnBi3", "space_group": "P6_3/mcm", "property": "electric field gradients and quadrupole couplings", "method": {"name": "r²SCAN", "program": "dft", "known_error": "In our tests on 74 crystals, 83 quadrupole couplings of various elements lay typically 10% from the measured ones, and within 25% four times in five, though small ones can be far off."}, "notes": ["The gradients are for atoms at rest. Vzz is the tensor's principal value of largest size. A coupling is the size of eQVzz/h, for the isotope's tabulated quadrupole moment Q (Stone, IAEA, INDC(NDS)-0833, 2021, and for Bi arXiv:2503.19488). A site's number counts its element's sites in the structure's order. The gradients are calculated with harder PAW data than usual, which can change the gradients at elements other than Bi by about a tenth.", "Spin–orbit coupling is left out, which can move the gradients at and beside Bi. In our tests it moved some heavy elements' by next to nothing, and Bi's in Bi₂Se₃ by over half."], "caution": "Some of these results are doubtful; see the notes after them.", "values": {"sites": {"Ti1": {"Vzz_1e21_V_per_m2": -3.31, "asymmetry": 0.0, "isotope": "49Ti", "quadrupole_coupling_size_MHz": 19.8, "highest_NQR_line_MHz": 4.24}, "Ti2": {"Vzz_1e21_V_per_m2": -1.51, "asymmetry": 0.53, "isotope": "49Ti", "quadrupole_coupling_size_MHz": 9.03, "highest_NQR_line_MHz": 1.88}, "Zn": {"Vzz_1e21_V_per_m2": -1.37, "asymmetry": 0.0, "isotope": "67Zn", "quadrupole_coupling_size_MHz": 4.04, "highest_NQR_line_MHz": 1.21}, "Bi": {"Vzz_1e21_V_per_m2": -16.2, "asymmetry": 0.42, "Vzz_axis": "at right angles to c", "isotope": "209Bi", "quadrupole_coupling_size_MHz": 165, "highest_NQR_line_MHz": 27.1}}}, "structure": {"cell": {"a": 8.368, "c": 5.612}, "sites": [["Ti", "4d", "1/3", "2/3", 0], ["Ti", "6g", 0.2665, 0, 0.25], ["Zn", "2b", 0, 0, 0], ["Bi", "6g", 0.6165, 0, 0.25]], "relaxed_in": "r²SCAN", "starting_structure": "a guess, made by putting other elements into another crystal's structure, and relaxing or resizing it with learned potentials"}, "ground_state": {"method": "r²SCAN", "program": "dft", "energy_above_hull_meV_per_atom": 15, "magnetic_order": "none"}, "notes_on_the_results": {"notes": ["By Löwdin's projections, Bi's p orbital along the axis of Vzz holds 1.31 electrons, and the two across it 1.25 each on average. These counts move charge from anions to cations, so they compare only between sites with like neighbours, and to about 0.03 electron. In our tests an imbalance of under 0.2 electron followed the gradient poorly.", "At Ti1, Ti2 and Zn, a coarser mesh of k-points may change the gradient by up to a quarter, or by 0.04 × 10²¹ V/m² where it is small."]}, "run_times": {"this_property": ["r²SCAN single point with electric field gradients (18 atoms, 768 k-points, 800 eV cutoff): 53 s on 16 vCPUs (AMD EPYC).", "r²SCAN single point with electric field gradients (18 atoms, 324 k-points, 800 eV cutoff): 1.9 min on 4 vCPUs (Intel Xeon).", "r²SCAN single point (18 atoms, 324 k-points): 67 s on 4 vCPUs (Intel Xeon).", "Together these used 26 vCPU-minutes."]}}